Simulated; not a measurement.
{"formula": "Na3MoO4(IO3)", "space_group": "P-1", "property": "Bader charges", "method": {"name": "r²SCAN, with Bader's analysis of the density", "program": "our DFT code", "known_error": "In our tests on over 100 crystals, our DFT code's and VASP's mean charges of an element differed by 0.01 e in the median, and by about 0.3 e at most, in perchlorates, where our DFT code's match a calculation with all the electrons."}, "notes": ["Sites are numbered by element in the order of the structure's list, and are given only where an element's atoms differ by 0.05 e or more.", "A Bader charge is not an oxidation state: in a salt it's usually smaller, and in an alloy it also counts how the atoms share the space.", "Our own script averages the atoms' charges, and gives any maximum of the density on a bond between two like atoms of a non-metal or metalloid to those atoms.", "The values leave out spin–orbit coupling.", "The remaining notes are on the crystal's structure and ground state.", "In a wide-gap oxide of Ti, V, Nb, Ta, Mo or W, the gap in r²SCAN is typically 0 to 15% below the measured edge of absorption, by our tests."], "structure": {"cell": {"a": 5.934, "b": 7.406, "c": 8.81, "alpha": 81.57, "beta": 73.12, "gamma": 87.45}, "sites": [["Na", "1a", 0, 0, 0], ["Na", "1c", 0, 0.5, 0], ["Na", "2i", 0.1426, 0.2287, 0.6608], ["Na", "2i", 0.3199, 0.0802, 0.2378], ["Mo", "2i", 0.2569, 0.7431, 0.6173], ["I", "2i", 0.4585, 0.6605, 0.1454], ["O", "2i", 0.0817, 0.903, 0.7319], ["O", "2i", 0.1867, 0.7519, 0.4344], ["O", "2i", 0.2064, 0.7635, 0.0889], ["O", "2i", 0.2021, 0.5204, 0.7281], ["O", "2i", 0.339, 0.3584, 0.0531], ["O", "2i", 0.3949, 0.1393, 0.8316], ["O", "2i", 0.4415, 0.2107, 0.4213]], "relaxed_in": "r²SCAN", "starting_structure": "a calculated one from the Open Quantum Materials Database"}, "values": {"mean_charges_e": {"Na": 0.89, "Mo": 2.7, "I": 2.66, "O": -1.15}, "charges_of_unlike_sites_e": {"O1": -1.12, "O2": -1.1, "O3": -1.21, "O4": -1.12, "O5": -1.2, "O6": -1.2, "O7": -1.09}, "mean_basin_volumes_Å3": {"Na": 8.7, "Mo": 11.5, "I": 17.2, "O": 18.2}}, "ground_state": {"method": "r²SCAN", "program": "our DFT code", "energy_above_hull_meV_per_atom": 4, "magnetic_order": "none"}, "run_times": {"this_property": ["Our DFT code, r²SCAN single point with Bader charges (24 atoms, 120 k-points): 19 s on 16 vCPUs (AMD EPYC)."]}}